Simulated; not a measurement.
{"formula": "TlLa2NiO6", "space_group": "P2_1/c", "property": "orbital make-up of the electronic states", "method": {"name": "r²SCAN+U (U = 2.4 eV on Ni), with Löwdin's projections of the states", "program": "our DFT code", "known_error": "In our tests on eleven compounds of Cr to Ni, VASP's U, which acts on other orbitals than our DFT code's, gave the d states 1 to 9 points more of the valence edge, in one made the lowest empty state another band's, and moved the d states' centre up by up to 0.4 eV and the anion's p down by up to 0.6 in the five where those were compared, while another choice of orbitals often changes a share by 10 to 60% of itself."}, "notes": ["Our DFT code projects the states on free atoms' orbitals, made orthogonal by Löwdin's method, and our own script averages over energy, so counts and shares are approximate.", "A shell's centre is the mean energy of the middle 80% of its filled states, over all its element's atoms, and its marks are the means around their 10% and 90% points. Its count includes its share of the bonds, so a formally empty shell has one too.", "What a shell has below the lowest energy that is counted, as in the 2s bands of N, O and F, is left out, so its count can be short.", "Energies are from the valence-band top, and states are counted down to −12 eV, or −17 for Tl 6s. A shell may have gaps between its marks, so its centre is a mean and needn't be a level. Weight in a distant band can pull a mark far out, and the centre too.", "The U lowers the filled states of the shell that it acts on and raises the empty ones, so these figures depend on its size.", "The shares of the highest filled and the lowest empty state are means over any states that are degenerate with them. Those within 0.3 eV can differ, since a flatter band nearby can outweigh that state.", "The rest of the states lies in shells that aren't named, such as most elements' outer s, or in no orbital, as between the atoms. Most metals' empty p shells aren't projected on, so their neighbours' counts and shares take in part of that weight.", "The d shell of La is wide enough to take in part of the neighbours' states, so its weight in the filled states can be too high.", "The f shell of La is empty in the free atom, so its count is mixed in from other states, and its weight in the filled states depends much on the projection.", "These states are calculated without spin–orbit coupling, which would split Tl 6p.", "The remaining notes are on the crystal's structure and ground state.", "In our tests on oxides, the gap in r²SCAN with a U missed measured ones by 0.5 eV on average, and was about as often too wide as too narrow.", "r²SCAN+U can choose the wrong magnetic order, or give one to a crystal that really has none."], "caution": "The crystal's structure or ground state is in some doubt; see the notes after the results.", "structure": {"cell": {"a": 5.675, "b": 5.733, "c": 9.756, "beta": 122.04}, "sites": [["Tl", "2a", 0, 0, 0], ["La", "4e", 0.2752, 0.0493, 0.7569], ["Ni", "2d", 0.5, 0, 0.5], ["O", "4e", 0.1474, 0.0323, 0.254], ["O", "4e", 0.2949, 0.6905, 0.0612], ["O", "4e", 0.3739, 0.2267, 0.0569]], "relaxed_in": "r²SCAN+U (U = 2.4 eV on Ni)", "starting_structure": "a calculated one from the Alexandria database"}, "values": {"filled_shells": {"Tl 6s": {"electrons_per_atom": 0.7, "centre_eV": -6.27, "lower_mark_eV": -6.9, "upper_mark_eV": -2.8}, "Tl 6p": {"electrons_per_atom": 0.7, "centre_eV": -3.56, "lower_mark_eV": -5.1, "upper_mark_eV": -1.8}, "La 5d": {"electrons_per_atom": 1.1, "centre_eV": -3.03, "lower_mark_eV": -5.5, "upper_mark_eV": -1.5}, "La 4f": {"electrons_per_atom": 0.2, "centre_eV": -2.17, "lower_mark_eV": -4.5, "upper_mark_eV": -1.1}, "Ni 3d": {"electrons_per_atom": 8.0, "centre_eV": -3.6, "lower_mark_eV": -5.2, "upper_mark_eV": -1.3}, "O 2p": {"electrons_per_atom": 4.9, "centre_eV": -2.51, "lower_mark_eV": -5.0, "upper_mark_eV": -1.1}}, "shares_within_0.3_eV_of_the_valence_band_top_percent": {"O 2p": 73, "Ni 3d": 16, "La 5d": 3, "La 4f": 1, "Tl 6s": 1, "the rest": 6}, "shares_within_0.3_eV_of_the_conduction_band_bottom_percent": {"O 2p": 55, "Ni 3d": 32, "La 5d": 2, "Tl 6p": 2, "Tl 6s": 2, "La 4f": 1, "the rest": 6}, "shares_of_the_highest_filled_state_percent": {"O 2p": 73, "Ni 3d": 16, "La 5d": 3, "La 4f": 1, "the rest": 6}, "shares_of_the_lowest_empty_state_percent": {"O 2p": 46, "Ni 3d": 39, "Tl 6p": 4, "La 5d": 4, "La 4f": 1, "the rest": 6}, "other_spins_edge_below_the_valence_band_top_eV": 0.72, "other_spins_edge_above_the_conduction_band_bottom_eV": 1.15, "top_and_bottom_have_opposite_spins": false}, "ground_state": {"method": "r²SCAN+U", "program": "our DFT code", "energy_above_hull_meV_per_atom": 75, "magnetic_order": "ferromagnetic"}, "notes_on_the_results": {"notes": ["The remaining notes are on the crystal's structure and ground state.", "The gap depends on the magnetic order: on the k-points of the final runs in r²SCAN+U, an order with opposed spins at +6.9 meV per Ni has a gap about 0.4 eV wider than the given order's.", "The electrons with a U may settle in several states, and this is the lowest that a search found in this cell."]}, "run_times": {"this_property": ["Our DFT code, r²SCAN+U single point with density of states (20 atoms, 100 k-points, 700-point k-mesh for the density of states, spin-polarised): 2.8 min on 16 vCPUs (Intel Xeon)."]}}